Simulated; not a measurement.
{"formula": "ZrFe2Pd8", "space_group": "C2/m", "property": "relaxed structure and formation energy", "method": {"name": "r²SCAN", "program": "dft", "known_error": "On magnetic metals in our tests, it missed measured formation enthalpies by 0.08 eV per atom and volumes by 2% on average. Its competing phases and elements may have used any of our builds. Put on one zero, their energies agreed within 0.13 meV per atom in nine of ten, but about one magnetic run in fifty ended in another state."}, "notes": ["A learned potential took the relaxation's first steps, and DFT finished it. No distortion of lower symmetry was looked for, except any that an order of spins or orbitals brings, so the crystal may be unstable against one.", "The hull is built from a list of measured and predicted phases of these elements, in the same method. Most of those were relaxed by a learned potential and then loosely by DFT, which in a few left the potential's cell as it was.", "In our tests the cohesive energies of 22 transition metals missed by 0.4 eV per atom on average, and a compound carries its elements' errors in proportion.", "The states at the Fermi level are averaged over about 0.1 eV.", "A label such as Pd1 counts that element's sites, in the structure's order.", "The formation energy is relative to ω-Zr (lower in r²SCAN than its usual form), ferromagnetic bcc Fe and fcc Pd (ferromagnetic in r²SCAN, unlike the real metal; the moments lower that metal by about 10 meV per Pd atom).", "Our list of phases has no other structure of this formula, so none was compared.", "r²SCAN puts the magnetic metals Cr, Fe and Co too low in energy beside many of their compounds, so one that has been made can seem unstable, most of all where that element is among its competing phases. In our tests, the formation energies of CoSb, Co₂P, Zr₂Co, HfCo₂, FeGe, FeSi and Cr₃Si lay about 0.1 to 0.2 eV per atom above measured ones, but those of Pt's alloys with Cr or Fe (CrPt₃, FePt, FePt₃ and Fe₃Pt) lay about as far below.", "r²SCAN can give a metal moments that are too large, or that the real one lacks, and can choose the wrong order."], "structure": {"cell": {"a": 13.881, "b": 3.988, "c": 6.28, "beta": 108.01}, "sites": [["Zr", "2a", 0, 0, 0], ["Fe", "4i", 0.2778, 0, 0.349], ["Pd", "4i", 0.1044, 0, 0.463], ["Pd", "4i", 0.1822, 0, 0.9211], ["Pd", "4i", 0.3544, 0, 0.7976], ["Pd", "4i", 0.456, 0, 0.2734]], "relaxed_in": "r²SCAN", "before_relaxation": {"source": "a calculated one from the Alexandria database", "space_group": "C2/m", "cell": {"a": 14.055, "b": 4.002, "c": 6.294, "beta": 107.27}, "sites": [["Zr", "2a", 0, 0, 0], ["Fe", "4i", 0.2763, 0, 0.3515], ["Pd", "4i", 0.1026, 0, 0.4619], ["Pd", "4i", 0.1828, 0, 0.9187], ["Pd", "4i", 0.3555, 0, 0.7992], ["Pd", "4i", 0.4551, 0, 0.273]]}}, "values": {"formation_energy_eV_per_atom": -0.366, "energy_above_hull_meV_per_atom": 44, "cohesive_energy_eV_per_atom": 4.71, "band_gap_eV": 0.0, "states_at_fermi_level_per_eV_per_atom": 0.55, "unenhanced_sommerfeld_coefficient_mJ_per_K2_per_mol_of_atoms": 1.29, "density_g_per_cm3": 10.59, "volume_Å3_per_atom": 15.03, "magnetic_order": "ferromagnetic", "kind_of_order_is_decided_in_this_method": true, "net_moment_μB_per_formula_unit": 7.57, "dimensions_of_bonding": 3, "is_polar": false, "nearest_neighbours_Å": {"Fe–Pd": 2.6, "Zr–Pd": 2.72}, "neighbours": {"Zr": "12 Pd (2 at 2.72, 6 at 2.82 and 4 at 2.84 Å) [cuboctahedron]", "Fe": "10 Pd at 2.60 to 2.78 Å and 2 Fe at 3.01 Å [cuboctahedron]", "Pd1": "3 Fe (2 at 2.62 and 1 at 2.72 Å), 8 Pd at 2.74 to 3.07 Å and 1 Zr at 2.82 Å", "Pd2": "3 Fe (1 at 2.60 and 2 at 2.78 Å), 8 Pd at 2.71 to 2.81 Å and 1 Zr at 2.72 Å [cuboctahedron]", "Pd3": "3 Fe (2 at 2.67 and 1 at 2.69 Å), 7 Pd at 2.73 to 2.88 Å and 2 Zr at 2.84 Å [cuboctahedron]", "Pd4": "1 Fe at 2.66 Å, 9 Pd at 2.73 to 2.88 Å and 2 Zr at 2.82 Å [cuboctahedron]"}, "shortest_distances_of_other_pairs_Å": {"Zr–Fe": 3.8, "Zr–Zr": 3.99}, "lowest_mixture_of_other_formulas": [{"formula": "FePd2", "space_group": "I4/mmm", "share_of_atoms": 0.545, "formation_energy_eV_per_atom": -0.161, "structure_is_from": "Alexandria"}, {"formula": "ZrPd5", "space_group": "Cmmm", "share_of_atoms": 0.273, "formation_energy_eV_per_atom": -0.617, "structure_is_by_analogy": true}, {"formula": "ZrPd3", "space_group": "P6_3/mmc", "share_of_atoms": 0.182, "formation_energy_eV_per_atom": -0.847, "structure_is_from": "the Materials Project"}], "energy_above_that_mixture_meV_per_atom": 44}, "run_times": {"relaxation_and_ground_state": ["The learned potential PET-OMat, first guess at the structure, which DFT may not use (11 atoms): 10 s on 4 vCPUs (Intel Xeon).", "r²SCAN single point, 2 runs (11 atoms): 14 s (72 k-points, spin-polarised) and 20 s (200 k-points, light settings) on 4 vCPUs.", "r²SCAN single point, 21 runs (spin-polarised): from 7 s (11 atoms, 200 k-points, light settings) to 3.2 min (44 atoms, 50 k-points, light settings) on 16 vCPUs, summing to 16 min.", "r²SCAN relaxation, 2 runs (spin-polarised): 27 s (11 atoms, 240 k-points, 6 steps) and 2.2 min (22 atoms, 320 k-points, 4 steps) on 16 vCPUs.", "r²SCAN single point with band energies (11 atoms, 640 k-points, bands at 348 k-points, spin-polarised): 40 s on 16 vCPUs (AMD EPYC).", "Together these used 5.3 vCPU-hours."]}}